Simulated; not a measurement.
{"series": "Adatoms at an A step (with a square microfacet) of Pt(111)", "what_changes": "the adatom", "about": "These values are gathered from the members' own records, and the series may have further members that aren't given here. A pair of members is compared in the methods that have both. The methods disagree on it if two put it in opposite orders, each by more than any stated margin, and it's otherwise too close to tell if one is within that margin. Signs are counted likewise. A percentage is null where the mean size is within the margin. Agreement between methods doesn't show that they're right.", "quantities": [{"quantity": "barrier for hopping along the step's foot, in eV", "methods_and_checks": ["Plane-wave PAW in the DFT code. Sites and paths were searched on a learned potential that was corrected to each member's first method, and were converged in every semilocal one, while any hybrid's values are single points. The steps lie only four to six rows apart, and wider terraces weren't tried. That, the slab's thinness and its k-mesh can each move a small value by a large part of itself. A barrier for hopping is the highest saddle on the lowest route that was found from the adatom's lowest site to a copy of it, less that site's energy. Against 5 measured barriers along steps, r²SCAN+rVV10's median error is 35% (0.27 eV), and against 10 measured Ehrlich–Schwoebel barriers it is 0.15 eV (120% of their mean size), with 0.68 eV the worst. PBEsol's are 39% and 136%, and RPBE's 30% and 98%. Always guessing the median measured value would err by 18% and 0.05 eV (44%), so both miss our marks. It was noticed afterwards that one measured descent probably counts from a trap at the step's brink. Counted so, r²SCAN+rVV10's median error falls to 0.10 eV (85%), which still misses. Real steps have kinks, at which descent can be easier."], "members": [{"member": "Mg", "note": "Its own record lists a doubt.", "PBEsol": 0.439, "r²SCAN+rVV10": 0.437, "RPBE": 0.423}, {"member": "Al", "note": "Its own record lists a doubt.", "PBEsol": 0.803, "r²SCAN+rVV10": 0.793, "RPBE": 0.756}, {"member": "Ti", "note": "Its own record lists a doubt.", "PBEsol": 0.878, "r²SCAN+rVV10": 0.839, "RPBE": 0.796}, {"member": "Cr", "note": "Its own record lists a doubt.", "PBEsol": 0.735, "r²SCAN+rVV10": 0.579, "RPBE": 0.606}, {"member": "Mn", "note": "Its own record lists a doubt.", "PBEsol": 0.633, "r²SCAN+rVV10": 0.548, "RPBE": 0.538}, {"member": "Fe", "note": "Its own record lists a doubt.", "PBEsol": 0.862, "r²SCAN+rVV10": 0.792, "RPBE": 0.748}, {"member": "Co", "note": "Its own record lists a doubt.", "PBEsol": 0.849, "r²SCAN+rVV10": 0.681, "RPBE": 0.687}, {"member": "Ni", "note": "Its own record lists a doubt.", "PBEsol": 0.812, "r²SCAN+rVV10": 0.675, "RPBE": 0.664}, {"member": "Cu", "note": "Its own record lists a doubt.", "PBEsol": 0.65, "r²SCAN+rVV10": 0.618, "RPBE": 0.536}, {"member": "Zr", "note": "Its own record lists a doubt, and the adatom is only metastable on the surface.", "PBEsol": 0.767, "r²SCAN+rVV10": 0.716, "RPBE": 0.7}, {"member": "Nb", "note": "Its own record lists a doubt, and the adatom is only metastable on the surface.", "PBEsol": 1.027, "r²SCAN+rVV10": 0.97, "RPBE": 0.914}, {"member": "Ru", "note": "Its own record lists a doubt, and the adatom is only metastable on the surface.", "PBEsol": 1.02, "r²SCAN+rVV10": 0.851, "RPBE": 0.852}, {"member": "Rh", "note": "Its own record lists a doubt.", "PBEsol": 0.937, "r²SCAN+rVV10": 0.783, "RPBE": 0.778}, {"member": "Pd", "note": "Its own record lists a doubt.", "PBEsol": 0.696, "r²SCAN+rVV10": 0.65, "RPBE": 0.572}, {"member": "Ag", "note": "Its own record lists a doubt.", "PBEsol": 0.412, "r²SCAN+rVV10": 0.363, "RPBE": 0.301}, {"member": "In", "note": "Its own record lists a doubt.", "PBEsol": 0.435, "r²SCAN+rVV10": 0.407, "RPBE": 0.334}, {"member": "Sn", "note": "Its own record lists a doubt.", "PBEsol": 0.487, "r²SCAN+rVV10": 0.471, "RPBE": 0.414}, {"member": "Sb", "note": "Its own record lists a doubt.", "PBEsol": 0.672, "r²SCAN+rVV10": 0.664, "RPBE": 0.614}, {"member": "Hf", "note": "Its own record lists a doubt, and the adatom is only metastable on the surface.", "PBEsol": 0.814, "r²SCAN+rVV10": 0.776, "RPBE": 0.741}, {"member": "Ta", "note": "Its own record lists a doubt, and the adatom is only metastable on the surface.", "PBEsol": 1.065, "r²SCAN+rVV10": 1.014, "RPBE": 0.949}, {"member": "W", "note": "Its own record lists a doubt, and the adatom is only metastable on the surface.", "PBEsol": 1.185, "r²SCAN+rVV10": 1.123, "RPBE": 1.027}, {"member": "Ir", "note": "Its own record lists a doubt.", "PBEsol": 1.113, "r²SCAN+rVV10": 1.043, "RPBE": 0.98}, {"member": "Pt", "note": "Its own record lists a doubt.", "PBEsol": 0.908, "r²SCAN+rVV10": 0.87, "RPBE": 0.786}, {"member": "Au", "note": "Its own record lists a doubt.", "PBEsol": 0.561, "r²SCAN+rVV10": 0.508, "RPBE": 0.434}, {"member": "Bi", "note": "Its own record lists a doubt.", "PBEsol": 0.54, "r²SCAN+rVV10": 0.528, "RPBE": 0.489}], "agreement": {"margin": 0.02, "all methods": {"on_each_member's_sign": {"agree": 25, "disagree": 0}, "on_each_pair's_order": {"agree": 266, "disagree": 11, "too_close_to_tell": 23}}, "r²SCAN+rVV10 against PBEsol": {"on_each_member's_sign": {"agree": 25, "disagree": 0}, "on_each_pair's_order": {"agree": 270, "disagree": 9, "too_close_to_tell": 21}, "mean_difference": -0.064, "mean_absolute_difference_as_percent_of_the_mean_size": 8.3, "mean_absolute_difference_in_changes_between_members_as_percent_of_their_mean_size": 21.9}, "RPBE against PBEsol": {"on_each_member's_sign": {"agree": 25, "disagree": 0}, "on_each_pair's_order": {"agree": 277, "disagree": 5, "too_close_to_tell": 18}, "mean_difference": -0.106, "mean_absolute_difference_as_percent_of_the_mean_size": 13.8, "mean_absolute_difference_in_changes_between_members_as_percent_of_their_mean_size": 17.9}}}, {"quantity": "Ehrlich–Schwoebel barrier, by a hop, in eV", "methods_and_checks": ["Plane-wave PAW in the DFT code. Sites and paths were searched on a learned potential that was corrected to each member's first method, and were converged in every semilocal one, while any hybrid's values are single points. The steps lie only four to six rows apart, and wider terraces weren't tried. That, the slab's thinness and its k-mesh can each move a small value by a large part of itself. An Ehrlich–Schwoebel barrier is the descent's saddle less that of the terrace's hop. Against 5 measured barriers along steps, r²SCAN+rVV10's median error is 35% (0.27 eV), and against 10 measured Ehrlich–Schwoebel barriers it is 0.15 eV (120% of their mean size), with 0.68 eV the worst. PBEsol's are 39% and 136%, and RPBE's 30% and 98%. Always guessing the median measured value would err by 18% and 0.05 eV (44%), so both miss our marks. It was noticed afterwards that one measured descent probably counts from a trap at the step's brink. Counted so, r²SCAN+rVV10's median error falls to 0.10 eV (85%), which still misses. Real steps have kinks, at which descent can be easier."], "members": [{"member": "Mg", "note": "Its own record lists a doubt.", "PBEsol": 0.286, "r²SCAN+rVV10": 0.336, "RPBE": 0.256}, {"member": "Al", "note": "Its own record lists a doubt.", "PBEsol": 0.169, "r²SCAN+rVV10": 0.185, "RPBE": 0.146}, {"member": "Ti", "note": "Its own record lists a doubt.", "PBEsol": 0.622, "r²SCAN+rVV10": 0.715, "RPBE": 0.63}, {"member": "Cr", "note": "Its own record lists a doubt.", "PBEsol": 0.288, "r²SCAN+rVV10": 0.341, "RPBE": 0.241}, {"member": "Mn", "note": "Its own record lists a doubt.", "PBEsol": 0.234, "r²SCAN+rVV10": 0.266, "RPBE": 0.193}, {"member": "Fe", "note": "Its own record lists a doubt.", "r²SCAN+rVV10": 0.347, "RPBE": 0.211}, {"member": "Co", "note": "Its own record lists a doubt.", "PBEsol": 0.09, "r²SCAN+rVV10": 0.188, "RPBE": 0.07}, {"member": "Ni", "note": "Its own record lists a doubt.", "PBEsol": 0.132, "r²SCAN+rVV10": 0.247, "RPBE": 0.114}, {"member": "Cu", "note": "Its own record lists a doubt.", "PBEsol": 0.035, "r²SCAN+rVV10": 0.081, "RPBE": -0.015}, {"member": "Zr", "note": "Its own record lists a doubt, and the adatom is only metastable on the surface.", "PBEsol": 0.835, "RPBE": 0.812}, {"member": "Nb", "note": "Its own record lists a doubt, and the adatom is only metastable on the surface.", "PBEsol": 0.971, "r²SCAN+rVV10": 0.935, "RPBE": 0.959}, {"member": "Ru", "note": "Its own record lists a doubt, and the adatom is only metastable on the surface.", "PBEsol": 0.19}, {"member": "Rh", "note": "Its own record lists a doubt.", "RPBE": 0.074}, {"member": "Pd", "note": "Its own record lists a doubt.", "PBEsol": 0.141, "r²SCAN+rVV10": 0.177, "RPBE": 0.061}, {"member": "Ag", "note": "Its own record lists a doubt.", "PBEsol": 0.035, "r²SCAN+rVV10": 0.11, "RPBE": -0.011}, {"member": "In", "note": "Its own record lists a doubt.", "PBEsol": 0.077, "r²SCAN+rVV10": 0.122, "RPBE": 0.044}, {"member": "Sn", "note": "Its own record lists a doubt.", "PBEsol": 0.199, "r²SCAN+rVV10": 0.233, "RPBE": 0.159}, {"member": "Sb", "note": "Its own record lists a doubt.", "PBEsol": 0.19, "RPBE": 0.157}, {"member": "Hf", "note": "Its own record lists a doubt, and the adatom is only metastable on the surface.", "PBEsol": 0.913}, {"member": "Ta", "note": "Its own record lists a doubt, and the adatom is only metastable on the surface.", "PBEsol": 1.106, "r²SCAN+rVV10": 1.148, "RPBE": 1.093}, {"member": "W", "note": "Its own record lists a doubt, and the adatom is only metastable on the surface.", "PBEsol": 1.009, "r²SCAN+rVV10": 0.861, "RPBE": 0.957}, {"member": "Ir", "note": "Its own record lists a doubt.", "PBEsol": 0.048, "RPBE": -0.03}, {"member": "Pt", "note": "Its own record lists a doubt.", "PBEsol": -0.085}, {"member": "Au", "note": "Its own record lists a doubt.", "PBEsol": -0.223, "RPBE": -0.238}, {"member": "Bi", "note": "Its own record lists a doubt.", "PBEsol": 0.206, "RPBE": 0.159}]}, {"quantity": "Ehrlich–Schwoebel barrier, by exchange, in eV", "methods_and_checks": ["Plane-wave PAW in the DFT code. Sites and paths were searched on a learned potential that was corrected to each member's first method, and were converged in every semilocal one, while any hybrid's values are single points. The steps lie only four to six rows apart, and wider terraces weren't tried. That, the slab's thinness and its k-mesh can each move a small value by a large part of itself. An Ehrlich–Schwoebel barrier is the descent's saddle less that of the terrace's hop. Against 5 measured barriers along steps, r²SCAN+rVV10's median error is 35% (0.27 eV), and against 10 measured Ehrlich–Schwoebel barriers it is 0.15 eV (120% of their mean size), with 0.68 eV the worst. PBEsol's are 39% and 136%, and RPBE's 30% and 98%. Always guessing the median measured value would err by 18% and 0.05 eV (44%), so both miss our marks. It was noticed afterwards that one measured descent probably counts from a trap at the step's brink. Counted so, r²SCAN+rVV10's median error falls to 0.10 eV (85%), which still misses. Real steps have kinks, at which descent can be easier."], "members": [{"member": "Mg", "note": "Its own record lists a doubt.", "PBEsol": 0.63, "r²SCAN+rVV10": 0.596, "RPBE": 0.412}, {"member": "Al", "note": "Its own record lists a doubt.", "PBEsol": -0.033, "r²SCAN+rVV10": -0.055, "RPBE": -0.139}, {"member": "Ti", "note": "Its own record lists a doubt.", "PBEsol": -0.023, "r²SCAN+rVV10": -0.034, "RPBE": -0.077}, {"member": "Cr", "note": "Its own record lists a doubt.", "PBEsol": 0.038, "r²SCAN+rVV10": 0.27}, {"member": "Mn", "note": "Its own record lists a doubt.", "PBEsol": 0.287, "r²SCAN+rVV10": 0.378, "RPBE": 0.233}, {"member": "Fe", "note": "Its own record lists a doubt.", "PBEsol": 0.048, "r²SCAN+rVV10": 0.099, "RPBE": 0.008}, {"member": "Co", "note": "Its own record lists a doubt.", "PBEsol": -0.023, "r²SCAN+rVV10": 0.147, "RPBE": -0.018}, {"member": "Ni", "note": "Its own record lists a doubt.", "PBEsol": 0.096, "r²SCAN+rVV10": 0.212, "RPBE": 0.086}, {"member": "Cu", "note": "Its own record lists a doubt.", "PBEsol": 0.371, "r²SCAN+rVV10": 0.355, "RPBE": 0.31}, {"member": "Zr", "note": "Its own record lists a doubt, and the adatom is only metastable on the surface.", "PBEsol": -0.021, "RPBE": -0.065}, {"member": "Nb", "note": "Its own record lists a doubt, and the adatom is only metastable on the surface.", "PBEsol": -0.276, "r²SCAN+rVV10": -0.227, "RPBE": -0.227}, {"member": "Ru", "note": "Its own record lists a doubt, and the adatom is only metastable on the surface.", "PBEsol": -0.309}, {"member": "Rh", "note": "Its own record lists a doubt.", "PBEsol": -0.224, "RPBE": -0.213}, {"member": "Pd", "note": "Its own record lists a doubt.", "PBEsol": 0.245, "r²SCAN+rVV10": 0.259, "RPBE": 0.231}, {"member": "In", "note": "Its own record lists a doubt.", "PBEsol": 0.559, "r²SCAN+rVV10": 0.56, "RPBE": 0.534}, {"member": "Sn", "note": "Its own record lists a doubt.", "PBEsol": 0.463, "r²SCAN+rVV10": 0.449, "RPBE": 0.379}, {"member": "Sb", "note": "Its own record lists a doubt.", "PBEsol": 0.173, "RPBE": 0.079}, {"member": "Hf", "note": "Its own record lists a doubt, and the adatom is only metastable on the surface.", "PBEsol": -0.062, "RPBE": -0.107}, {"member": "Ta", "note": "Its own record lists a doubt, and the adatom is only metastable on the surface.", "PBEsol": -0.289, "r²SCAN+rVV10": -0.214, "RPBE": -0.221}, {"member": "W", "note": "Its own record lists a doubt, and the adatom is only metastable on the surface.", "PBEsol": -0.375, "r²SCAN+rVV10": -0.344, "RPBE": -0.277}, {"member": "Ir", "note": "Its own record lists a doubt.", "PBEsol": -0.51, "RPBE": -0.462}, {"member": "Pt", "note": "Its own record lists a doubt.", "PBEsol": -0.196}, {"member": "Au", "note": "Its own record lists a doubt.", "PBEsol": 0.277, "r²SCAN+rVV10": 0.295, "RPBE": 0.262}, {"member": "Bi", "note": "Its own record lists a doubt.", "PBEsol": 0.308, "RPBE": 0.192}]}, {"quantity": "energy at the step's foot, from the terrace, in eV", "methods_and_checks": ["Plane-wave PAW in the DFT code. Sites and paths were searched on a learned potential that was corrected to each member's first method, and were converged in every semilocal one, while any hybrid's values are single points. The steps lie only four to six rows apart, and wider terraces weren't tried. That, the slab's thinness and its k-mesh can each move a small value by a large part of itself. It is negative where the step's foot binds the adatom more strongly than the terrace does. It wasn't checked against measurements."], "members": [{"member": "Mg", "note": "Its own record lists a doubt.", "PBEsol": -0.952, "r²SCAN+rVV10": -0.96, "RPBE": -0.859}, {"member": "Al", "note": "Its own record lists a doubt.", "PBEsol": -1.228, "r²SCAN+rVV10": -1.213, "RPBE": -1.09}, {"member": "Ti", "note": "Its own record lists a doubt.", "PBEsol": -1.203, "RPBE": -1.05}, {"member": "Cr", "note": "Its own record lists a doubt.", "PBEsol": -1.108, "r²SCAN+rVV10": -0.951, "RPBE": -0.874}, {"member": "Mn", "note": "Its own record lists a doubt.", "PBEsol": -1.02, "r²SCAN+rVV10": -0.98, "RPBE": -0.835}, {"member": "Fe", "note": "Its own record lists a doubt.", "PBEsol": -1.097, "RPBE": -0.899}, {"member": "Co", "note": "Its own record lists a doubt.", "PBEsol": -1.086, "r²SCAN+rVV10": -1.041, "RPBE": -0.87}, {"member": "Ni", "note": "Its own record lists a doubt.", "PBEsol": -0.962, "r²SCAN+rVV10": -0.881, "RPBE": -0.724}, {"member": "Cu", "note": "Its own record lists a doubt.", "PBEsol": -0.85, "r²SCAN+rVV10": -0.839, "RPBE": -0.646}, {"member": "Zr", "note": "Its own record lists a doubt, and the adatom is only metastable on the surface.", "PBEsol": -1.486, "RPBE": -1.292}, {"member": "Nb", "note": "Its own record lists a doubt, and the adatom is only metastable on the surface.", "PBEsol": -1.61}, {"member": "Mo", "note": "Its own record lists a doubt, and the adatom is only metastable on the surface.", "PBEsol": -1.5}, {"member": "Ru", "note": "Its own record lists a doubt, and the adatom is only metastable on the surface."}, {"member": "Rh", "note": "Its own record lists a doubt.", "PBEsol": -1.251}, {"member": "Pd", "note": "Its own record lists a doubt.", "PBEsol": -0.88, "RPBE": -0.623}, {"member": "Ag", "note": "Its own record lists a doubt.", "PBEsol": -0.708, "r²SCAN+rVV10": -0.694, "RPBE": -0.478}, {"member": "In", "note": "Its own record lists a doubt.", "PBEsol": -0.825, "r²SCAN+rVV10": -0.827, "RPBE": -0.564}, {"member": "Sn", "note": "Its own record lists a doubt.", "PBEsol": -0.773, "r²SCAN+rVV10": -0.755, "RPBE": -0.568}, {"member": "Sb", "note": "Its own record lists a doubt.", "PBEsol": -0.806, "RPBE": -0.615}, {"member": "Hf", "note": "Its own record lists a doubt, and the adatom is only metastable on the surface.", "PBEsol": -1.559, "RPBE": -1.372}, {"member": "Ta", "note": "Its own record lists a doubt, and the adatom is only metastable on the surface.", "PBEsol": -1.766}, {"member": "W", "note": "Its own record lists a doubt, and the adatom is only metastable on the surface.", "PBEsol": -1.687}, {"member": "Ir", "note": "Its own record lists a doubt."}, {"member": "Pt", "note": "Its own record lists a doubt."}, {"member": "Au", "note": "Its own record lists a doubt.", "PBEsol": -0.856, "RPBE": -0.575}, {"member": "Bi", "note": "Its own record lists a doubt.", "PBEsol": -0.791, "RPBE": -0.606}]}, {"quantity": "adsorption energy at the step's foot, in eV", "methods_and_checks": ["Plane-wave PAW in the DFT code. Sites and paths were searched on a learned potential that was corrected to each member's first method, and were converged in every semilocal one, while any hybrid's values are single points. The steps lie only four to six rows apart, and wider terraces weren't tried. That, the slab's thinness and its k-mesh can each move a small value by a large part of itself. An adsorption energy is from the clean slab and the free atom, and is negative where the atom binds. Against 26 measured adsorption energies of metal atoms, nearly all on metals, r²SCAN+rVV10's median error is 26% (0.53 eV; always guessing the measured median gives 15%), and it binds too strongly in 21. That misses our mark of 10%."], "members": [{"member": "Mg", "note": "Its own record lists a doubt.", "PBEsol": -4.161, "r²SCAN+rVV10": -4.36, "RPBE": -3.445}, {"member": "Al", "note": "Its own record lists a doubt.", "PBEsol": -6.332, "r²SCAN+rVV10": -6.372, "RPBE": -5.427}, {"member": "Ti", "note": "Its own record lists a doubt.", "PBEsol": -8.494, "r²SCAN+rVV10": -7.698, "RPBE": -7.253}, {"member": "Cr", "note": "Its own record lists a doubt.", "PBEsol": -4.886, "r²SCAN+rVV10": -4.536, "RPBE": -3.899}, {"member": "Mn", "note": "Its own record lists a doubt.", "PBEsol": -5.315, "r²SCAN+rVV10": -5.145, "RPBE": -4.276}, {"member": "Fe", "note": "Its own record lists a doubt.", "PBEsol": -5.918, "r²SCAN+rVV10": -5.618, "RPBE": -4.668}, {"member": "Co", "note": "Its own record lists a doubt.", "PBEsol": -5.456, "r²SCAN+rVV10": -5.076, "RPBE": -4.16}, {"member": "Ni", "note": "Its own record lists a doubt.", "PBEsol": -5.257, "r²SCAN+rVV10": -4.953, "RPBE": -4.018}, {"member": "Cu", "note": "Its own record lists a doubt.", "PBEsol": -4.355, "r²SCAN+rVV10": -4.436, "RPBE": -3.328}, {"member": "Zr", "note": "Its own record lists a doubt, and the adatom is only metastable on the surface.", "PBEsol": -9.986, "r²SCAN+rVV10": -9.364, "RPBE": -8.596}, {"member": "Nb", "note": "Its own record lists a doubt, and the adatom is only metastable on the surface.", "PBEsol": -9.144, "r²SCAN+rVV10": -8.366, "RPBE": -7.722}, {"member": "Mo", "note": "Its own record lists a doubt, and the adatom is only metastable on the surface.", "PBEsol": -6.832, "r²SCAN+rVV10": -5.808, "RPBE": -5.339}, {"member": "Ru", "note": "Its own record lists a doubt, and the adatom is only metastable on the surface.", "PBEsol": -6.451, "r²SCAN+rVV10": -5.826, "RPBE": -4.897}, {"member": "Rh", "note": "Its own record lists a doubt.", "PBEsol": -5.927, "r²SCAN+rVV10": -5.209, "RPBE": -4.38}, {"member": "Pd", "note": "Its own record lists a doubt.", "PBEsol": -4.443, "r²SCAN+rVV10": -4.457, "RPBE": -3.177}, {"member": "Ag", "note": "Its own record lists a doubt.", "PBEsol": -3.522, "r²SCAN+rVV10": -3.649, "RPBE": -2.504}, {"member": "In", "note": "Its own record lists a doubt.", "PBEsol": -4.817, "r²SCAN+rVV10": -4.916, "RPBE": -3.772}, {"member": "Sn", "note": "Its own record lists a doubt.", "PBEsol": -6.11, "r²SCAN+rVV10": -6.072, "RPBE": -4.997}, {"member": "Sb", "note": "Its own record lists a doubt.", "PBEsol": -5.853, "r²SCAN+rVV10": -5.627, "RPBE": -4.667}, {"member": "Hf", "note": "Its own record lists a doubt, and the adatom is only metastable on the surface.", "PBEsol": -10.129, "r²SCAN+rVV10": -9.92, "RPBE": -8.713}, {"member": "Ta", "note": "Its own record lists a doubt, and the adatom is only metastable on the surface.", "PBEsol": -10.366, "r²SCAN+rVV10": -9.852, "RPBE": -8.811}, {"member": "W", "note": "Its own record lists a doubt, and the adatom is only metastable on the surface.", "PBEsol": -8.642, "r²SCAN+rVV10": -7.799, "RPBE": -7.135}, {"member": "Ir", "note": "Its own record lists a doubt.", "PBEsol": -6.963, "r²SCAN+rVV10": -6.228, "RPBE": -5.275}, {"member": "Pt", "note": "Its own record lists a doubt.", "PBEsol": -6.033, "r²SCAN+rVV10": -5.754, "RPBE": -4.576}, {"member": "Au", "note": "Its own record lists a doubt.", "PBEsol": -3.948, "r²SCAN+rVV10": -4.021, "RPBE": -2.753}, {"member": "Bi", "note": "Its own record lists a doubt.", "PBEsol": -5.493, "r²SCAN+rVV10": -5.207, "RPBE": -4.325}], "agreement": {"margin": 0.02, "all methods": {"on_each_member's_sign": {"agree": 26, "disagree": 0}, "on_each_pair's_order": {"agree": 305, "disagree": 16, "too_close_to_tell": 4}}, "r²SCAN+rVV10 against PBEsol": {"on_each_member's_sign": {"agree": 26, "disagree": 0}, "on_each_pair's_order": {"agree": 312, "disagree": 9, "too_close_to_tell": 4}, "mean_difference": 0.329, "mean_absolute_difference_as_percent_of_the_mean_size": 6.0, "mean_absolute_difference_in_changes_between_members_as_percent_of_their_mean_size": 18.5}, "RPBE against PBEsol": {"on_each_member's_sign": {"agree": 26, "disagree": 0}, "on_each_pair's_order": {"agree": 310, "disagree": 13, "too_close_to_tell": 2}, "mean_difference": 1.26, "mean_absolute_difference_as_percent_of_the_mean_size": 19.9, "mean_absolute_difference_in_changes_between_members_as_percent_of_their_mean_size": 12.4}}}]}